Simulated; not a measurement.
{"step": "Ru(cymene)(tmm)* → Ru(CH2C(CH)CH2)(cymene)* + H*", "covered_by": "O*, 12 in the cell, or 7.5 a nm²", "abbreviations": {"tmm": "trimethylenemethane, C4H6", "cymene": "p-cymene, C10H14"}, "face": "Ru(0001)", "about": "Part of a network of reactions for the thermal atomic layer deposition of Ru on itself. The slab was cut from the crystal at rev-vdW-DF2's lattice (a = 2.711, c = 4.276 Å), and is 6.4 Å thick, with its lowest 50% of atoms held. In rev-vdW-DF2's tests of this slab with Cl, CO and an adatom, a finer k-mesh than the energies' moved an energy of adsorption by up to 0.01 eV (0.5%), a wider cell (where the site was the same) by 0.01 eV (0.6%), and more held layers by 0.07 eV (3.3%), where the percentages are of those energies' mean size.", "method": "Plane-wave PAW DFT in our DFT code. rev-vdW-DF2 made the structures and vibrations, from starts that learned potentials proposed, and r²SCAN+rVV10, optB88-vdW and RPBE are single points on those structures. optB88-vdW is close kin to rev-vdW-DF2, so their agreement shows little. RPBE has no dispersion, so it binds large fragments too weakly, to the slab and to each other. A star marks what is adsorbed. Energies are electronic, with no zero-point energy unless they say so. PET-MAD ran with D3 dispersion. The slab is Ru100, with its lowest 50 atoms held, in a cell of 1.59 nm² by 27.5 Å, with a dipole correction. Its k-mesh is 2×2 shifted for structures and 3×3 shifted for energies, which are extrapolated from a Gaussian smearing of 0.2 eV. Each energy had a search for lower electronic states. rev-vdW-DF2's also tested for a magnet, and the other methods have spin only where it found one. In a bond or a structure the slab's atoms are marked (s) and the layer's (l), and z is from the slab's highest atom under the layer alone. Atoms count as bonded within 1.22 times the sum of their covalent radii plus 0.1 Å, and hollows of different stacking aren't told apart. Wavenumbers are with the slab held still, so by the reduced mass the stretch of a bond to one of its atoms is too low, by up to about half where that atom is much the lighter. The layer is held still too, so the stretch of a heavy atom's bond to one of its light atoms can be several times too low. The layer's copies are spectators, and whatever the equation names is added to them. Every structure has that same count, which stay whole on the slab but are arranged anew, and its energy is taken against the layer alone, as its own search arranged it, which needn't be the lowest way. What is added can squeeze the spectators into the rest of a small cell, which can cost more than on a wide face at this coverage. Only a metal atom that is added, bare or in a complex, may bond to spectators, and not if one of its ligands is their like. Any other bond to one counts as another species, and so as another step. Whether such a layer would form, or last at a process's temperature, isn't tested here. Each reactant and product is at its lowest found, in a cell of its own with the whole layer. But Ru(cymene)(tmm)* was sought by landing the free molecule, so a lower form may lie behind a barrier. A path may pass through such a form, and the values still count from the given one.", "the_layer_alone_in_rev-vdW-DF2": {"copies_by_their_bonds": {"O to 3 Ru": 12}}, "search": "The learned potential PET-MAD began 18 scans and 40 guesses with the bonds half made, tried tops in 112 further arrangements of the spectators, and refined the lowest. DFT tried 3 of its lowest paths, and a lower one may exist. Moves between sites, of the spectators too, are taken to be faster than the step.", "known_errors": ["Against 15 barriers of small molecules on Ru, Rh, Ir and NiAl, derived from measurements (three are those of functionals that match molecular beams, one of them RPBE), the mean absolute error was 0.41 eV (46% of the mean size) in rev-vdW-DF2, 0.50 (55%) in r²SCAN+rVV10, 0.35 (39%) in optB88-vdW and 0.16 (18%) in RPBE. On average rev-vdW-DF2 put the 7 from the gas 0.56 eV (77%) too low, the 5 splittings on the surface 0.29 eV (31%) too low and the 3 recombinations 0.28 eV (22%) too high. In rev-vdW-DF2, 29 differences between them of over 0.2 eV (0.87 on average) were 58% off, and 86% had the right sign. So rev-vdW-DF2 missed our pass mark (0.2 eV and 25%, with differences under 50% off and 85% right in sign). RPBE met it. Trends between faces are barely tested. No measured case had a halogen, a precursor or a large ligand, or was on Mo or a silicide.", "In all 26 whole reactions that were checked against tabulated enthalpies (of metal halides, carbonyls and RuO₄), all four methods put the way from the gaseous precursor to the film too far uphill, by a mean 1.6 to 1.9 eV a molecule (47% to 57% of the mean size). Their spread doesn't show this error, and how it's shared among the steps is unknown.", "That check is of clean faces. Among spectators only two values were checked, water's binding among O on Ru and CO's barrier to burning among O on Rh (with 0.44 of a layer, against the measured 0.5), and the mean absolute error was 0.18 eV (20% of the mean size) in rev-vdW-DF2, 0.33 (37%) in r²SCAN+rVV10, 0.18 (21%) in optB88-vdW and 0.27 (30%) in RPBE. These are too few for a pass.", "A lower arrangement may exist. A fragment that is no step's reactant has seldom had such a start.", "Of 161 random states and tops on covered faces, a search twice as long from another seed found one lower by over 0.1 eV for 29 (18%), by 1.12 eV at most, and only a higher one for 25. It found one for 1 of the 2 that had none.", "In 14 random cases with no spin in the narrower cells, VASP's r²SCAN+rVV10 gave the saddles' heights over their two ends within 0.008 eV of this program's on average (1.0% of their mean size), and 0.04 eV at worst."], "outcome": "The top is a saddle that was converged on DFT's forces, with a negative curvature along its mode. DFT relaxations from its two sides gave the structures before and after it. Those could stop at 0.05 eV/Å, so either may be a shelf and no true minimum.", "top_above_the_reactants_eV": {"covered": {"rev-vdW-DF2": 0.51, "r²SCAN+rVV10": 0.48, "optB88-vdW": 0.59, "RPBE": 0.78, "range": "0.30 eV, 51% of their mean size (0.11 eV without RPBE)"}}, "top_above_the_free_molecule_eV": {"covered": {"rev-vdW-DF2": -1.07, "r²SCAN+rVV10": -1.44, "optB88-vdW": -1.14, "RPBE": 1.17, "range": "2.61 eV, 217% of their mean size (0.37 eV without RPBE)", "signs": "differ, but only by RPBE's"}}, "rates": {"about": "By transition-state theory, at kT/h over the highest in free energy of the top and the two sides, with no tunnelling, diffusion or count of equivalent paths. Where two fragments meet, a constant is per site, and is to be multiplied by both coverages. The adsorbate's atoms vibrate harmonically on a rigid slab, with imaginary modes and those under 50 cm⁻¹ raised to that, which understates the entropy of what is loosely bound. They leave out the layer's own vibrations and the entropy of its arrangements. The products apart have no energy here, so no rise to them is counted.", "°C": [200, 300, 400], "forward": {"rev-vdW-DF2_zero_point_change_to_the_top_eV": -0.14, "rev-vdW-DF2_prefactor_over_the_top_at_300_°C_per_s": "4.5e+12", "log10_rate_constant_per_s": {"rev-vdW-DF2": [8.7, 9.4, 10.0], "r²SCAN+rVV10": [8.9, 9.6, 10.1], "optB88-vdW": [7.8, 8.7, 9.4], "RPBE": [5.7, 7.0, 7.9], "range": [3.2, 2.6, 2.2], "range_without_RPBE": [1.1, 0.9, 0.7]}}, "from_the_gas": {"about": "Of an ideal gas that is trapped at every collision, and then either leaves or takes this step, on 15 sites a nm². It assumes a free way to where the path begins, which may be a ready hole in the layer, so the real chance may be orders of magnitude lower.", "collisions_per_site_and_s_at_10_Pa": [4700.0, 4300.0, 4000.0], "log10_chance_per_collision_if_the_way_in_is_free": {"rev-vdW-DF2": [0.0, 0.0, 0.0], "r²SCAN+rVV10": [0.0, 0.0, 0.0], "optB88-vdW": [0.0, 0.0, 0.0], "RPBE": [-17.1, -15.0, -13.5], "range": [17.1, 15.0, 13.5], "range_without_RPBE": [0.0, 0.0, 0.0]}}}, "in_rev-vdW-DF2": {"apart": {"Ru(cymene)(tmm)*": "C to 1 Ru (×2)"}, "along_the_path": {"before": {"eV_against_the_top_on_the_structures_mesh": -0.5, "parting_C6–H7_Å": 1.13, "bonded": "C to 1 Ru (×2)"}, "top": {"eV_against_the_top_on_the_structures_mesh": 0.0, "parting_C6–H7_Å": 1.66, "bonded": "C to 2 Ru; H to 1 Ru; C to 1 Ru"}, "after": {"eV_against_the_top_on_the_structures_mesh": -0.55, "parting_C6–H7_Å": 2.7, "bonded": "C to 2 Ru; H to 3 Ru; C to 1 Ru"}}, "at_the_top": {"bonds_to_the_slab_Å": {"C6–Ru(s)": [2.12, 2.27], "H7–Ru(s)": [1.67], "C9–Ru(s)": [2.39]}, "own_bonds_Å": {"Ru1–C2": 2.19, "Ru1–C5": 2.06, "C2–C5": 1.43, "C5–C6": 1.46, "Ru1–C9": 2.23, "C5–C9": 1.44, "Ru1–C16": 2.19, "C12–C16": 1.5, "Ru1–C17": 2.25, "C16–C17": 1.43, "Ru1–C19": 2.26, "C17–C19": 1.41, "Ru1–C21": 2.27, "C19–C21": 1.43, "C21–C22": 1.51, "C22–C24": 1.53, "C22–C28": 1.54, "Ru1–C32": 2.2, "C21–C32": 1.42, "Ru1–C34": 2.16, "C16–C34": 1.43, "C32–C34": 1.43}, "bader_charge_e": 0.29, "bader_charges_e": {"Ru1": 0.7, "C2": -0.12, "C5": -0.09, "C6": -0.32, "C9": -0.27, "C12": 0.04, "C16": -0.05, "C17": -0.08, "C19": -0.09, "C21": -0.07, "C22": 0.09, "C24": 0.01, "C28": 0.03, "C32": -0.08, "C34": -0.09}, "work_function_eV": {"the_layer_alone": 6.06, "with_it": 4.16}, "wavenumbers_cm-1": "760i 37 41 51 58 67 72 104 121 129 172 178 182 206 223 236 239 260 293 300 308 342 356 362 375 388 412 430 436 440 514 556 606 619 658 659 675 744 764 793 841 844 856 868 878 898 901 908 915 932 942 946 970 986 988 1016 1034 1072 1092 1134 1143 1173 1188 1197 1258 1271 1281 1306 1308 1350 1359 1368 1377 1378 1381 1427 1430 1438 1440 1442 1447 1456 1458 1470 1512 1663 2708 2918 2939 2940 2945 3001 3005 3007 3009 3014 3030 3032 3036 3082 3095 3096 3102 3111 3120", "to_the_nearest_spectators_Å": ["H25–O(l) 2.37", "H11–O(l) 2.41", "H18–O(l) 2.47"]}}, "notes": ["The clean face's top is no saddle.", "Where a top lies below the reactants or the products, the barrier is only the rise to the higher of those.", "In RPBE the reactant lies above the free molecule at this structure, so barriers and rates from that state mean little there."], "doubts": ["The barrier to getting through the layer from the gas has no estimate here, and may be what limits this step."], "run_times": ["a search for a fragment's layers with the learned potential PET-MAD (137 atoms): 3,325 s on 16 vCPUs (AMD EPYC).", "anneals by molecular dynamics, and relaxations with a learned potential, and not DFT (112 atoms): 113 s on one shared H100.", "relaxations with a learned potential, and not DFT (112 atoms): 1 s on one shared H100.", "rev-vdW-DF2 relaxation of a slab in our DFT code, 4 runs (112 atoms): 83 to 99 s each on 16 vCPUs (AMD EPYC).", "rev-vdW-DF2 single point on a slab in our DFT code, with a search for lower electronic states, 3 runs (112 atoms): 66 to 700 s each on 16 vCPUs (AMD EPYC).", "a search for a fragment's poses with the learned potential PET-MAD (135 atoms): 1,266 s on 16 vCPUs (AMD EPYC).", "a search for a step's saddles with the learned potential PET-MAD, 2 runs (135 to 147 atoms): 2,658 to 4,513 s each on 16 vCPUs (AMD EPYC, Intel Xeon).", "a search for a fragment's poses among spectators with the learned potential PET-MAD (147 atoms): 687 s on 16 vCPUs (AMD EPYC).", "rev-vdW-DF2 search for a saddle and its ends in our DFT code, with the learned potential PET-MAD choosing the steps (147 atoms): 2,615 s on 16 vCPUs (AMD EPYC).", "r²SCAN+rVV10 single point on a slab in our DFT code, with a search for lower electronic states, 2 runs (112 to 147 atoms): 411 to 697 s each on 16 vCPUs (AMD EPYC, Intel Xeon).", "optB88-vdW single point on a slab in our DFT code, with a search for lower electronic states, 2 runs (112 to 147 atoms): 93 to 162 s each on 16 vCPUs (AMD EPYC).", "RPBE single point on a slab in our DFT code, with a search for lower electronic states, 2 runs (112 to 147 atoms): 111 to 134 s each on 16 vCPUs (AMD EPYC).", "a run of our DFT code that needed more memory (147 atoms): 585 s on 16 vCPUs (AMD EPYC).", "rev-vdW-DF2 single point on a slab in our DFT code, with a search for lower electronic states (147 atoms): 546 s on 32 vCPUs (AMD EPYC).", "rev-vdW-DF2 force constants of an adsorbate by finite differences in our DFT code, 6 runs (147 atoms): 1,497 to 3,067 s each on 16 vCPUs (AMD EPYC, Intel Xeon)."]}